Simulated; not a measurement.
{"formula": "BaSr7Ti8O24", "space_group": "Pm-3m", "property": "elastic stiffness", "method": {"name": "r²SCAN, from the stresses under strains of about 1% with the atoms relaxed, at 0 K", "program": "dft", "known_error": "In our tests of r²SCAN on semiconductors and insulators without moments, the bulk modulus was typically 6% from the measured one (167 crystals), and the shear modulus 4%, mostly too high (57)."}, "notes": ["The constants are the independent ones, in Voigt's notation.", "The first three moduli are a polycrystal's, as Hill's means of Reuss's and Voigt's bounds, and they give the sound speeds and the Debye temperature. The hydrostatic bulk modulus is a single crystal's, in the limit of zero pressure. The minimum conductivity is Cahill's estimate of what vibrations alone would carry in the same solid fully disordered, at high temperature, and isn't the crystal's.", "An elastically stable crystal can still have unstable vibrations.", "The remaining notes are on the crystal's structure and ground state.", "The gap in r²SCAN is typically 20 to 30% too narrow, by our tests."], "structure": {"cell": {"a": 7.836}, "sites": [["Ba", "1a", 0, 0, 0], ["Sr", "1b", 0.5, 0.5, 0.5], ["Sr", "3c", 0, 0.5, 0.5], ["Sr", "3d", 0.5, 0, 0], ["Ti", "8g", 0.2513, 0.2513, 0.2513], ["O", "12i", 0, 0.2532, 0.2532], ["O", "12j", 0.5, 0.2513, 0.2513]], "relaxed_in": "r²SCAN", "starting_structure": "a calculated one from the Materials Project"}, "values": {"bulk_modulus_GPa": 188, "shear_modulus_GPa": 120, "young_modulus_GPa": 298, "poisson_ratio": 0.24, "elastically_stable": true, "elastic_constants_GPa": {"C11": 346, "C12": 109, "C44": 122}, "density_g_per_cm3": 5.24, "hydrostatic_bulk_modulus_GPa": 188, "bulk_modulus_bounds_GPa": [188, 188], "shear_modulus_bounds_GPa": [120, 120], "universal_anisotropy_index": 0.0, "bulk_over_shear_modulus": 1.56, "young_moduli_along_x_y_z_GPa": [293, 293, 293], "linear_compressibilities_along_x_y_z_per_TPa": [1.77, 1.77, 1.77], "longitudinal_sound_speed_km_per_s": 8.16, "transverse_sound_speed_km_per_s": 4.79, "mean_sound_speed_km_per_s": 5.31, "debye_temperature_K": 690, "minimum_lattice_thermal_conductivity_W_per_m_K": 1.9}, "ground_state": {"method": "r²SCAN", "program": "dft", "energy_above_hull_meV_per_atom": 3, "magnetic_order": "none"}, "run_times": {"this_property": ["r²SCAN relaxation in a fixed cell for the elastic constants, 2 runs (40 atoms, 54 k-points, 6 steps): 34 to 42 s each on 16 vCPUs (AMD EPYC)."]}}